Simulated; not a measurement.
{"formula": "C14H8O4", "space_group": "P2_1/c", "property": "Bader charges", "method": {"name": "r²SCAN+rVV10, with Bader's analysis of the density", "program": "our DFT code", "known_error": "In our tests on over 100 crystals, our DFT code's and VASP's mean charges of an element differed by 0.01 e in the median, and by about 0.3 e at most, in perchlorates, where our DFT code's match a calculation with all the electrons."}, "notes": ["Sites are numbered by element in the order of the structure's list, and are given only where an element's atoms differ by 0.05 e or more.", "A Bader charge is not an oxidation state: in a salt it's usually smaller, and in an alloy it also counts how the atoms share the space.", "Our own script averages the atoms' charges, and gives any maximum of the density on a bond between two like atoms of a non-metal or metalloid to those atoms."], "caution": "The crystal's structure or ground state is in some doubt; see the notes after the results.", "values": {"mean_charges_e": {"C": 0.21, "H": 0.23, "O": -1.2}, "charges_of_unlike_sites_e": {"C1": -0.02, "C2": -0.03, "C3": -0.03, "C4": -0.02, "C5": 0.96, "C6": -0.01, "C7": 0.62, "H1": 0.1, "H2": 0.07, "H3": 0.09, "H4": 0.66}, "mean_basin_volumes_Å3": {"C": 9.7, "H": 5.0, "O": 15.7}}, "structure": {"cell": {"a": 6.067, "b": 5.144, "c": 15.297, "beta": 94.09}, "sites": [["C", "4e", 0.0009, 0.1376, 0.1396], ["C", "4e", 0.0015, 0.6828, 0.9281], ["C", "4e", 0.1663, 0.6439, 0.3024], ["C", "4e", 0.1704, 0.0051, 0.4389], ["C", "4e", 0.1748, 0.1917, 0.5104], ["C", "4e", 0.3343, 0.6745, 0.8117], ["C", "4e", 0.3389, 0.0077, 0.3797], ["H", "4e", 0.1326, -0.0048, 0.1461], ["H", "4e", 0.1642, 0.5058, 0.2487], ["H", "4e", 0.4633, 0.6693, 0.7662], ["H", "4e", 0.4812, 0.2049, 0.9366], ["O", "4e", 0.3238, 0.1434, 0.0197], ["O", "4e", 0.4951, 0.6784, 0.1139]], "relaxed_in": "r²SCAN+rVV10", "starting_structure": "a measured one from the Crystallography Open Database"}, "ground_state": {"method": "r²SCAN+rVV10", "program": "our DFT code", "energy_above_hull_meV_per_atom": 218, "magnetic_order": "none"}, "notes_on_the_results": {"notes": ["The remaining notes are on the crystal's structure and ground state.", "Its volume ends 5% smaller than in the measured structure from which it began. The calculation leaves out thermal and zero-point expansion.", "In our tests on crystals of molecules, so narrow a gap in r²SCAN+rVV10 was typically 25 to 40% narrower than HSE06's, which may itself be too narrow."]}, "run_times": {"this_property": ["Our DFT code, r²SCAN+rVV10 single point with Bader charges (52 atoms, 80 k-points): 33 s on 16 vCPUs (AMD EPYC)."]}}